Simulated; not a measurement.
{"formula": "Ca11(CN2)2N6", "space_group": "P4_2/mnm", "property": "infrared spectrum", "method": {"name": "r²SCAN, from the harmonic vibrations at Γ and the Born charges", "program": "dft", "known_error": "In our tests of r²SCAN on 200 measured infrared and Raman lines of 41 crystals, half of the frequencies were within 1.6% and nine in ten within 7%, soft ones worst, but no intensity was compared with a measurement."}, "notes": ["By symmetry, the optical modes are 11A1g + 11B1g + 11B2g + 11Eg, seen in Raman spectra alone; 8A2u + 23Eu, seen in infrared spectra alone; and 3A1u + 11A2g + 9B1u + 3B2u, seen in neither.", "Only a few kinds of bond are examined in naming a mode's motion, so it may also stretch others.", "The lines are at their harmonic, transverse frequencies. Stability away from Γ wasn't calculated. Intensities are areas, averaged over directions and for a mole of the formula as it's written. A relative one has the largest as 100, and is null where symmetry forbids the line. Brackets give the direction of the field that is absorbed. Only the main shares of the kinetic energy are given.", "The remaining notes are on the crystal's structure and ground state.", "The gap in r²SCAN is typically 20 to 30% too narrow, by our tests."], "structure": {"cell": {"a": 14.449, "c": 3.594}, "sites": [["Ca", "2a", 0, 0, 0], ["Ca", "4f", 0.1671, 0.1671, 0], ["Ca", "8i", 0.1188, 0.6072, 0], ["Ca", "8i", 0.2953, 0.4801, 0], ["C", "4g", 0.1838, 0.8162, 0], ["N", "4g", 0.1234, 0.8766, 0], ["N", "4g", 0.2438, 0.7562, 0], ["N", "4g", 0.4103, 0.5897, 0], ["N", "8i", 0.0283, 0.3109, 0]], "relaxed_in": "r²SCAN", "starting_structure": "a calculated one from the Materials Project"}, "values": {"infrared_active_lines": 31, "strongest_line_cm-1": 2069, "its_intensity_km_per_mol": 5070, "total_intensity_km_per_mol": 21574, "highest_polar_longitudinal_frequency_cm-1": 2085, "lines": [{"frequency_cm-1": 45, "symmetry": "B1u", "relative_intensity": null, "raman_active": false, "kinetic_energy": "Ca 62%, N 38%"}, {"frequency_cm-1": 55, "symmetry": "B1g", "relative_intensity": null, "raman_active": true, "kinetic_energy": "Ca 87%"}, {"frequency_cm-1": 58, "symmetry": "A2g", "relative_intensity": null, "raman_active": false, "kinetic_energy": "Ca 74%, N 26%"}, {"frequency_cm-1": 77, "symmetry": "Eg", "relative_intensity": null, "raman_active": true, "kinetic_energy": "Ca 66%, N 32%"}, {"frequency_cm-1": 78, "symmetry": "Eu (⊥ c)", "relative_intensity": 2, "raman_active": false, "kinetic_energy": "Ca 86%"}, {"frequency_cm-1": 87, "symmetry": "B2g", "relative_intensity": null, "raman_active": true, "kinetic_energy": "Ca 96%"}, {"frequency_cm-1": 95, "symmetry": "B1g", "relative_intensity": null, "raman_active": true, "kinetic_energy": "Ca 89%"}, {"frequency_cm-1": 98, "symmetry": "A1u", "relative_intensity": null, "raman_active": false, "kinetic_energy": "Ca 83%, N 17%"}, {"frequency_cm-1": 100, "symmetry": "Eu (⊥ c)", "relative_intensity": 0, "raman_active": false, "kinetic_energy": "Ca 65%, N 31%"}, {"frequency_cm-1": 108, "symmetry": "Eg", "relative_intensity": null, "raman_active": true, "kinetic_energy": "Ca 72%, N 25%"}, {"frequency_cm-1": 112, "symmetry": "B1g", "relative_intensity": null, "raman_active": true, "kinetic_energy": "Ca 66%, N 33%"}, {"frequency_cm-1": 116, "symmetry": "A1g", "relative_intensity": null, "raman_active": true, "kinetic_energy": "Ca 69%, N 26%"}, {"frequency_cm-1": 120, "symmetry": "A2u (∥ c)", "relative_intensity": 3, "raman_active": false, "kinetic_energy": "Ca 69%, N 31%"}, {"frequency_cm-1": 123, "symmetry": "B1g", "relative_intensity": null, "raman_active": true, "kinetic_energy": "N 69%, Ca 21%"}, {"frequency_cm-1": 125, "symmetry": "Eu (⊥ c)", "relative_intensity": 1, "raman_active": false, "kinetic_energy": "Ca 82%"}, {"frequency_cm-1": 129, "symmetry": "A2g", "relative_intensity": null, "raman_active": false, "kinetic_energy": "Ca 69%, N 29%"}, {"frequency_cm-1": 132, "symmetry": "B1u", "relative_intensity": null, "raman_active": false, "kinetic_energy": "Ca 68%, N 25%"}, {"frequency_cm-1": 132, "symmetry": "Eu (⊥ c)", "relative_intensity": 15, "raman_active": false, "kinetic_energy": "N 59%, Ca 31%"}, {"frequency_cm-1": 145, "symmetry": "A2g", "relative_intensity": null, "raman_active": false, "kinetic_energy": "N 65%, Ca 24%"}, {"frequency_cm-1": 147, "symmetry": "A2u (∥ c)", "relative_intensity": 0, "raman_active": false, "kinetic_energy": "N 49%, Ca 48%"}, {"frequency_cm-1": 148, "symmetry": "B2u", "relative_intensity": null, "raman_active": false, "kinetic_energy": "Ca 84%, N 16%"}, {"frequency_cm-1": 150, "symmetry": "B2g", "relative_intensity": null, "raman_active": true, "kinetic_energy": "Ca 78%, N 21%"}, {"frequency_cm-1": 151, "symmetry": "Eg", "relative_intensity": null, "raman_active": true, "kinetic_energy": "Ca 50%, N 49%"}, {"frequency_cm-1": 152, "symmetry": "Eu (⊥ c)", "relative_intensity": 3, "raman_active": false, "kinetic_energy": "Ca 84%"}, {"frequency_cm-1": 160, "symmetry": "A2g", "relative_intensity": null, "raman_active": false, "kinetic_energy": "Ca 81%, N 18%"}, {"frequency_cm-1": 163, "symmetry": "Eg", "relative_intensity": null, "raman_active": true, "kinetic_energy": "Ca 72%, N 22%"}, {"frequency_cm-1": 164, "symmetry": "A1g", "relative_intensity": null, "raman_active": true, "kinetic_energy": "Ca 76%, N 22%"}, {"frequency_cm-1": 164, "symmetry": "B1u", "relative_intensity": null, "raman_active": false, "kinetic_energy": "Ca 60%, N 30%"}, {"frequency_cm-1": 165, "symmetry": "A2u (∥ c)", "relative_intensity": 0, "raman_active": false, "kinetic_energy": "Ca 79%, N 21%"}, {"frequency_cm-1": 167, "symmetry": "Eg", "relative_intensity": null, "raman_active": true, "kinetic_energy": "Ca 74%, N 21%"}, {"frequency_cm-1": 173, "symmetry": "B1u", "relative_intensity": null, "raman_active": false, "kinetic_energy": "Ca 82%, N 18%"}, {"frequency_cm-1": 177, "symmetry": "B2u", "relative_intensity": null, "raman_active": false, "kinetic_energy": "Ca 97%"}, {"frequency_cm-1": 179, "symmetry": "A1u", "relative_intensity": null, "raman_active": false, "kinetic_energy": "Ca 99%"}, {"frequency_cm-1": 180, "symmetry": "Eu (⊥ c)", "relative_intensity": 0, "raman_active": false, "kinetic_energy": "Ca 83%, N 16%"}, {"frequency_cm-1": 185, "symmetry": "Eu (⊥ c)", "relative_intensity": 3, "raman_active": false, "kinetic_energy": "Ca 72%, N 21%"}, {"frequency_cm-1": 192, "symmetry": "B1u", "relative_intensity": null, "raman_active": false, "kinetic_energy": "N 59%, Ca 40%"}, {"frequency_cm-1": 194, "symmetry": "B2g", "relative_intensity": null, "raman_active": true, "kinetic_energy": "Ca 50%, N 36%"}, {"frequency_cm-1": 197, "symmetry": "A1g", "relative_intensity": null, "raman_active": true, "kinetic_energy": "Ca 53%, N 35%"}, {"frequency_cm-1": 201, "symmetry": "A2u (∥ c)", "relative_intensity": 2, "raman_active": false, "kinetic_energy": "Ca 44%, N 41%"}, {"frequency_cm-1": 202, "symmetry": "B1g", "relative_intensity": null, "raman_active": true, "kinetic_energy": "Ca 71%, N 27%"}, {"frequency_cm-1": 204, "symmetry": "A2g", "relative_intensity": null, "raman_active": false, "kinetic_energy": "Ca 92%"}, {"frequency_cm-1": 205, "symmetry": "Eu (⊥ c)", "relative_intensity": 14, "raman_active": false, "kinetic_energy": "Ca 84%"}, {"frequency_cm-1": 207, "symmetry": "Eg", "relative_intensity": null, "raman_active": true, "kinetic_energy": "Ca 76%, N 24%"}, {"frequency_cm-1": 218, "symmetry": "Eg", "relative_intensity": null, "raman_active": true, "kinetic_energy": "N 46%, Ca 39%"}, {"frequency_cm-1": 219, "symmetry": "A2u (∥ c)", "relative_intensity": 11, "raman_active": false, "kinetic_energy": "Ca 51%, N 41%"}, {"frequency_cm-1": 222, "symmetry": "B1u", "relative_intensity": null, "raman_active": false, "kinetic_energy": "Ca 49%, N 38%"}, {"frequency_cm-1": 222, "symmetry": "B2g", "relative_intensity": null, "raman_active": true, "kinetic_energy": "Ca 60%, N 30%"}, {"frequency_cm-1": 228, "symmetry": "Eu (⊥ c)", "relative_intensity": 0, "raman_active": false, "kinetic_energy": "Ca 63%, N 30%"}, {"frequency_cm-1": 235, "symmetry": "A1g", "relative_intensity": null, "raman_active": true, "kinetic_energy": "Ca 80%, N 18%"}, {"frequency_cm-1": 247, "symmetry": "Eu (⊥ c)", "relative_intensity": 0, "raman_active": false, "kinetic_energy": "Ca 68%, N 27%"}, {"frequency_cm-1": 248, "symmetry": "A1g", "relative_intensity": null, "raman_active": true, "kinetic_energy": "Ca 69%, N 23%"}, {"frequency_cm-1": 262, "symmetry": "A2g", "relative_intensity": null, "raman_active": false, "kinetic_energy": "Ca 54%, N 41%"}, {"frequency_cm-1": 268, "symmetry": "B2g", "relative_intensity": null, "raman_active": true, "kinetic_energy": "Ca 66%, N 31%"}, {"frequency_cm-1": 269, "symmetry": "Eu (⊥ c)", "relative_intensity": 35, "raman_active": false, "kinetic_energy": "Ca 56%, N 38%"}, {"frequency_cm-1": 276, "symmetry": "B1g", "relative_intensity": null, "raman_active": true, "kinetic_energy": "N 63%, Ca 28%"}, {"frequency_cm-1": 278, "symmetry": "Eu (⊥ c)", "relative_intensity": 0, "raman_active": false, "kinetic_energy": "Ca 51%, N 46%"}, {"frequency_cm-1": 292, "symmetry": "B1g", "relative_intensity": null, "raman_active": true, "kinetic_energy": "Ca 75%, N 22%"}, {"frequency_cm-1": 293, "symmetry": "Eu (⊥ c)", "relative_intensity": 13, "raman_active": false, "kinetic_energy": "Ca 60%, N 37%"}, {"frequency_cm-1": 294, "symmetry": "A2u (∥ c)", "relative_intensity": 33, "raman_active": false, "kinetic_energy": "N 80%, Ca 20%"}, {"frequency_cm-1": 294, "symmetry": "B1u", "relative_intensity": null, "raman_active": false, "kinetic_energy": "N 80%, Ca 20%"}, {"frequency_cm-1": 304, "symmetry": "A1g", "relative_intensity": null, "raman_active": true, "kinetic_energy": "Ca 98%"}, {"frequency_cm-1": 305, "symmetry": "Eg", "relative_intensity": null, "raman_active": true, "kinetic_energy": "N 85%, Ca 15%"}, {"frequency_cm-1": 308, "symmetry": "B2g", "relative_intensity": null, "raman_active": true, "kinetic_energy": "Ca 88%"}, {"frequency_cm-1": 315, "symmetry": "A2g", "relative_intensity": null, "raman_active": false, "kinetic_energy": "Ca 58%, N 34%"}, {"frequency_cm-1": 319, "symmetry": "Eu (⊥ c)", "relative_intensity": 2, "raman_active": false, "kinetic_energy": "Ca 93%"}, {"frequency_cm-1": 343, "symmetry": "Eu (⊥ c)", "relative_intensity": 53, "raman_active": false, "kinetic_energy": "N 66%, Ca 33%"}, {"frequency_cm-1": 344, "symmetry": "A2g", "relative_intensity": null, "raman_active": false, "kinetic_energy": "N 73%, Ca 27%"}, {"frequency_cm-1": 346, "symmetry": "Eu (⊥ c)", "relative_intensity": 0, "raman_active": false, "kinetic_energy": "Ca 59%, N 40%"}, {"frequency_cm-1": 349, "symmetry": "A1g", "relative_intensity": null, "raman_active": true, "kinetic_energy": "N 66%, Ca 34%"}, {"frequency_cm-1": 359, "symmetry": "B1g", "relative_intensity": null, "raman_active": true, "kinetic_energy": "N 53%, Ca 46%"}, {"frequency_cm-1": 366, "symmetry": "B1u", "relative_intensity": null, "raman_active": false, "kinetic_energy": "N 82%, Ca 18%"}, {"frequency_cm-1": 366, "symmetry": "B2u", "relative_intensity": null, "raman_active": false, "kinetic_energy": "N 82%, Ca 18%"}, {"frequency_cm-1": 376, "symmetry": "Eg", "relative_intensity": null, "raman_active": true, "kinetic_energy": "N 82%, Ca 18%"}, {"frequency_cm-1": 376, "symmetry": "Eg", "relative_intensity": null, "raman_active": true, "kinetic_energy": "N 82%, Ca 18%"}, {"frequency_cm-1": 385, "symmetry": "A2u (∥ c)", "relative_intensity": 64, "raman_active": false, "kinetic_energy": "N 83%, Ca 17%"}, {"frequency_cm-1": 385, "symmetry": "A1u", "relative_intensity": null, "raman_active": false, "kinetic_energy": "N 83%, Ca 17%"}, {"frequency_cm-1": 393, "symmetry": "B2g", "relative_intensity": null, "raman_active": true, "kinetic_energy": "N 65%, Ca 32%"}, {"frequency_cm-1": 424, "symmetry": "Eu (⊥ c)", "relative_intensity": 10, "raman_active": false, "kinetic_energy": "N 85%"}, {"frequency_cm-1": 434, "symmetry": "B1g", "relative_intensity": null, "raman_active": true, "kinetic_energy": "N 93%"}, {"frequency_cm-1": 441, "symmetry": "Eu (⊥ c)", "relative_intensity": 32, "raman_active": false, "kinetic_energy": "N 87%"}, {"frequency_cm-1": 441, "symmetry": "A1g", "relative_intensity": null, "raman_active": true, "kinetic_energy": "N 94%"}, {"frequency_cm-1": 443, "symmetry": "B2g", "relative_intensity": null, "raman_active": true, "kinetic_energy": "N 86%"}, {"frequency_cm-1": 457, "symmetry": "A2g", "relative_intensity": null, "raman_active": false, "kinetic_energy": "N 88%"}, {"frequency_cm-1": 459, "symmetry": "Eu (⊥ c)", "relative_intensity": 14, "raman_active": false, "kinetic_energy": "N 80%, Ca 17%"}, {"frequency_cm-1": 465, "symmetry": "A1g", "relative_intensity": null, "raman_active": true, "kinetic_energy": "N 84%, Ca 16%"}, {"frequency_cm-1": 512, "symmetry": "B2g", "relative_intensity": null, "raman_active": true, "kinetic_energy": "N 84%, Ca 16%"}, {"frequency_cm-1": 523, "symmetry": "B1g", "relative_intensity": null, "raman_active": true, "kinetic_energy": "N 87%"}, {"frequency_cm-1": 526, "symmetry": "A2g", "relative_intensity": null, "raman_active": false, "kinetic_energy": "N 85%"}, {"frequency_cm-1": 563, "symmetry": "Eu (⊥ c)", "relative_intensity": 11, "raman_active": false, "kinetic_energy": "N 87%"}, {"frequency_cm-1": 640, "symmetry": "Eu (⊥ c)", "relative_intensity": 1, "raman_active": false, "kinetic_energy": "C 68%, N 32%", "motion": "bends CN₂ groups"}, {"frequency_cm-1": 640, "symmetry": "B1g", "relative_intensity": null, "raman_active": true, "kinetic_energy": "C 67%, N 32%", "motion": "bends CN₂ groups"}, {"frequency_cm-1": 642, "symmetry": "A2g", "relative_intensity": null, "raman_active": false, "kinetic_energy": "C 65%, N 34%", "motion": "bends CN₂ groups"}, {"frequency_cm-1": 653, "symmetry": "A2u (∥ c)", "relative_intensity": 0, "raman_active": false, "kinetic_energy": "C 70%, N 30%", "motion": "bends CN₂ groups"}, {"frequency_cm-1": 653, "symmetry": "B1u", "relative_intensity": null, "raman_active": false, "kinetic_energy": "C 70%, N 30%", "motion": "bends CN₂ groups"}, {"frequency_cm-1": 653, "symmetry": "Eg", "relative_intensity": null, "raman_active": true, "kinetic_energy": "C 70%, N 30%", "motion": "bends CN₂ groups"}, {"frequency_cm-1": 1292, "symmetry": "Eu (⊥ c)", "relative_intensity": 0, "raman_active": false, "kinetic_energy": "N 100%", "motion": "stretches C–N symmetrically"}, {"frequency_cm-1": 1293, "symmetry": "B2g", "relative_intensity": null, "raman_active": true, "kinetic_energy": "N 100%", "motion": "stretches C–N symmetrically"}, {"frequency_cm-1": 1293, "symmetry": "A1g", "relative_intensity": null, "raman_active": true, "kinetic_energy": "N 100%", "motion": "stretches C–N symmetrically"}, {"frequency_cm-1": 2065, "symmetry": "A1g", "relative_intensity": null, "raman_active": true, "kinetic_energy": "C 70%, N 30%", "motion": "stretches C–N antisymmetrically"}, {"frequency_cm-1": 2069, "symmetry": "Eu (⊥ c)", "relative_intensity": 100, "raman_active": false, "kinetic_energy": "C 70%, N 30%", "motion": "stretches C–N antisymmetrically"}, {"frequency_cm-1": 2090, "symmetry": "B2g", "relative_intensity": null, "raman_active": true, "kinetic_energy": "C 69%, N 31%", "motion": "stretches C–N antisymmetrically"}]}, "measured": ["The measured highest infrared-active phonon that isn't an LO mode is 2008 cm⁻¹, by infrared spectroscopy, on a powder in a KBr pellet (Reckeweg and DiSalvo, Zeitschrift für Naturforschung B, 2008).", "A measured frequency includes anharmonicity, which a harmonic one leaves out, and a mode that the measurement doesn't see can lie higher."], "ground_state": {"method": "r²SCAN", "program": "dft", "energy_above_hull_meV_per_atom": 3, "magnetic_order": "none"}, "notes_on_the_results": {"notes": ["The Born charges, as means over directions and each element's atoms, are 2.13 for Ca, 1.07 for C and −2.56 for N. A line's dipole needn't follow from the mean Born charges, since their principal values run from 1.71 to 2.96 for Ca, from −0.48 to 4.01 for C and from −3.71 to −0.97 for N."]}, "run_times": {"this_property": ["r²SCAN DFPT Γ-point phonons, permittivity and Born charges with their ground state (46 atoms, 40 k-points, further k-points of its own for the field's response): 6.6 min on 16 vCPUs (AMD EPYC)."]}}